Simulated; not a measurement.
{"formula": "BaLaO2Cl", "space_group": "P4mm", "property": "refractive index and optical absorption", "method": {"name": "r²SCAN+rVV10 by independent particles, moved to HSE06's gap, without excitons, local fields, phonons or spin–orbit coupling", "program": "dft", "known_error": "In our tests on 54 crystals with direct gaps over 1.2 eV, it missed the refractive index measured below the gap by 3% on average, while Abbe numbers were about a quarter too high, and absorption near the edge was often only half the measured."}, "notes": ["r²SCAN+rVV10 misplaces the f levels of La, so the transitions from or to them are unreliable.", "The remaining notes are on the crystal's structure and ground state.", "The gap in r²SCAN+rVV10 is typically 20 to 30% too narrow, by our tests."], "values": {"refractive_index_at_long_wavelengths": 1.79, "electronic_permittivity": 3.21, "refractive_index_at_589_nm": 1.82, "refractive_index_at_589_nm_by_polarisation": {"across c": 1.84, "along c": 1.79}, "birefringence_at_long_wavelengths": 0.049, "birefringence_at_589_nm": 0.052, "abbe_number": 38, "onset_of_direct_absorption_at_1_per_μm_eV": 4.9, "onset_above_band_gap_eV": 0.31, "onset_of_direct_absorption_at_10_per_μm_eV": 5.76, "direct_absorption_at_589_nm_per_μm": 0, "efficiency_of_an_ideal_solar_cell_0.5_μm_thick_by_direct_absorption_percent": 0.0}, "structure": {"cell": {"a": 4.349, "c": 6.679}, "sites": [["Ba", "1a", 0, 0, 0], ["La", "1b", 0.5, 0.5, 0.3365], ["O", "2c", 0.5, 0, 0.2152], ["Cl", "1b", 0.5, 0.5, 0.7805]], "relaxed_in": "r²SCAN+rVV10", "starting_structure": "a calculated one from the Alexandria database"}, "ground_state": {"method": "r²SCAN+rVV10", "program": "dft", "energy_above_hull_meV_per_atom": 81, "magnetic_order": "none"}, "notes_on_the_results": {"notes": ["Every transition is moved up by 1.09 eV, which makes the least direct gap 4.87 eV, as in HSE06. The band gap in HSE06 is 4.59 eV, and without phonons nothing is absorbed between the two.", "The transition across r²SCAN+rVV10's least direct gap, at Γ, is allowed: its Kane energy 2|p|²/m is 1.32 eV, as a mean over polarisations (2.0 across c and 0.00 along c). That is summed over the 2 transitions within about 0.03 eV of the lowest.", "Some polarisation reaches 1 per μm at 4.88 eV, and at 5.33 eV all of them do, a spread of 0.45 eV. By axis, it is first reached at 4.88 eV across c and 5.33 eV along c.", "Up to 12 eV, the mean ε₂, smoothed by 0.1 eV, has 6 peaks, of which the lowest in energy and the most prominent are 1.1 at 6.0 eV, 4.5 at 8.3 eV, 4.9 at 9.0 eV and 4.6 at 10.6 eV.", "The onsets share the error of HSE06's gap. In our tests on crystals other than halides to which it gave 4 to 6 eV, HSE06 missed 14 measured band gaps by 0.4 eV on average, nearly always too narrow, and 28 edges of absorption by as much, either way."]}, "run_times": {"this_property": ["HSE06 single point with band energies (5 atoms, 75 k-points, bands at 5 k-points): 6 s on 16 vCPUs (Intel Xeon).", "r²SCAN+rVV10 single point with independent-particle optics (5 atoms, 150 k-points, 75-point k-mesh for the optics, 61 bands, k·p interpolation between the k-points): 31 s on 4 vCPUs (Intel Xeon).", "r²SCAN+rVV10 single point with independent-particle optics (5 atoms, 150 k-points, 1 k-point for the optics, 30 empty bands): 19 s on 4 vCPUs (Intel Xeon).", "Together these used 4.9 vCPU-minutes."]}}